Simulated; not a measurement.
{"formula": "La3Ga5O12", "space_group": "Ia-3d", "property": "Bader charges", "method": {"name": "r²SCAN, with Bader's analysis of the density", "program": "our DFT code", "known_error": "In our tests on over 100 crystals, our DFT code's and VASP's mean charges of an element differed by 0.01 e in the median, and by about 0.3 e at most, in perchlorates, where our DFT code's match a calculation with all the electrons."}, "notes": ["Sites are numbered by element in the order of the structure's list, and are given only where an element's atoms differ by 0.05 e or more.", "A Bader charge is not an oxidation state: in a salt it's usually smaller, and in an alloy it also counts how the atoms share the space.", "Our own script averages the atoms' charges, and gives any maximum of the density on a bond between two like atoms of a non-metal or metalloid to those atoms.", "The remaining notes are on the crystal's structure and ground state.", "The gap in r²SCAN is typically 20 to 30% too narrow, by our tests."], "structure": {"cell": {"a": 12.662}, "sites": [["La", "24c", 0.125, 0, 0.25], ["Ga", "16a", 0, 0, 0], ["Ga", "24d", 0.375, 0, 0.25], ["O", "96h", 0.0314, 0.0498, 0.6478]], "relaxed_in": "r²SCAN", "starting_structure": "a calculated one from the Materials Project"}, "values": {"mean_charges_e": {"La": 2.18, "Ga": 1.94, "O": -1.35}, "charges_of_unlike_sites_e": {"Ga1": 2.02, "Ga2": 1.89}, "mean_basin_volumes_Å3": {"La": 17.3, "Ga": 8.3, "O": 13.3}}, "ground_state": {"method": "r²SCAN", "program": "our DFT code", "energy_above_hull_meV_per_atom": 0, "magnetic_order": "none"}, "run_times": {"this_property": ["Our DFT code, r²SCAN single point with Bader charges (80 atoms, 4×4×4 k-mesh): 55 s on 16 vCPUs (AMD EPYC)."]}}